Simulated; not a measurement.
{"formula": "TmPdAs", "space_group": "Pnma", "property": "orbital make-up of the electronic states", "method": {"name": "r²SCAN, with Löwdin's projections of the states", "program": "our DFT code", "known_error": "In our tests on 61 crystals, our DFT code and VASP agreed within 0.05 eV on a centre and 1 point on a share nine times in ten, but another choice of orbitals often changes a share by 10 to 60% of itself, and typically moves a centre by 0.1 eV, or by 0.3 for an early metal's d and 0.7 for a metal's p."}, "notes": ["Our DFT code projects the states on free atoms' orbitals, made orthogonal by Löwdin's method, and our own script averages over energy, so counts and shares are approximate.", "A shell's centre is the mean energy of the middle 80% of its filled states, over all its element's atoms, and its marks are the means around their 10% and 90% points. Its count includes its share of the bonds, so a formally empty shell has one too.", "Energies are from the Fermi level, and states are counted down to −12 eV, or −17 for Tm 5d, As 4s and As 4p. A shell may have gaps between its marks, so its centre is a mean and needn't be a level. Weight in a distant band can pull a mark far out, and the centre too.", "Densities of states are of both spins, and are converged to about 5%, except beside narrow peaks and in dips. Those at the Fermi level are averaged over about 0.1 eV, so beside a steep edge they take in its tail.", "The rest of the states lies in shells that aren't named, such as most elements' outer s, or in no orbital, as between the atoms. Most metals' empty p shells aren't projected on, so their neighbours' counts and shares take in part of that weight.", "The d shell of Tm is wide enough to take in part of the neighbours' states, so its weight in the filled states and at the Fermi level can be too high.", "The remaining notes are on the crystal's structure and ground state.", "Tm is calculated as trivalent, with its 4f electrons held in the core, so their moment and levels are left out. Its PAW file is pslibrary's, regenerated with an added f projector that was set by agreement with VASP."], "caution": "The crystal's structure or ground state is in some doubt; see the notes after the results.", "values": {"filled_shells": {"Tm 5d": {"electrons_per_atom": 2.1, "centre_eV": null, "lower_mark_eV": null, "upper_mark_eV": -1.2}, "Pd 4d": {"electrons_per_atom": 9.2, "centre_eV": -3.65, "lower_mark_eV": -5.3, "upper_mark_eV": -1.9}, "As 4s": {"electrons_per_atom": 1.5, "centre_eV": -12.16, "lower_mark_eV": -12.6, "upper_mark_eV": -8.7}, "As 4p": {"electrons_per_atom": 3.8, "centre_eV": -4.11, "lower_mark_eV": -6.2, "upper_mark_eV": -1.4}}, "states_at_the_fermi_level_per_eV_per_atom": 0.015, "mean_states_per_eV_per_atom_in_ranges_from_the_fermi_level": {"−1.5 to 0 eV": 0.35, "−0.3 to 0 eV": 0.017, "0 to 0.3 eV": 0.08, "0 to 1.5 eV": 0.41}, "shares_at_the_fermi_level_percent": {"Tm 5d": 71, "Pd 4d": 12, "As 4p": 8, "As 4s": 1, "the rest": 8}, "states_at_the_fermi_level_per_eV_per_atom_of_its_element": {"Tm 5d": 0.031, "Pd 4d": 0.005, "As 4s": 0.001, "As 4p": 0.004}}, "structure": {"cell": {"a": 6.972, "b": 4.054, "c": 7.869}, "sites": [["Tm", "4c", 0.035, 0.25, 0.1924], ["Pd", "4c", 0.1399, 0.25, 0.5634], ["As", "4c", 0.2426, 0.25, 0.8791]], "relaxed_in": "r²SCAN", "starting_structure": "a calculated one from the Materials Project"}, "ground_state": {"method": "r²SCAN", "program": "our DFT code", "energy_above_hull_meV_per_atom": 8, "magnetic_order_without_4f_moments": "none"}, "notes_on_the_results": {"notes": ["Part of Tm 5d lies far down, among the s bands, which pull its lower mark down to −9.4 eV, and can pull its centre too, which comes out at −3.54 eV, so neither is given as a value.", "Within 1.5 eV of the Fermi level the density of states, per eV and atom and averaged over about 0.1 eV, is highest (0.94) at −1.30 eV. Within 1.5 eV of the Fermi level it is lowest (0.008) at −0.05 eV.", "The remaining notes are on the crystal's structure and ground state.", "Learned potentials relaxed some other structures of this formula and put them higher, and DFT didn't calculate them, so one may still be lower.", "The ground state's bands, in r²SCAN, touch or overlap only slightly, and that functional can close a real gap."]}, "run_times": {"this_property": ["Our DFT code, r²SCAN single point with density of states (12 atoms, 225 k-points, 1,440-point k-mesh for the density of states): 30 s on 16 vCPUs (AMD EPYC)."]}}